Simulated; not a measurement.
{"formula": "Sr4Se3S", "space_group": "P4/mmm", "property": "point defect", "of": {"defect": "Se vacancy", "site": ["Se", "1c", 0.5, 0.5, 0]}, "method": {"name": "HSE06 supercell at one k-point, with the atoms held where r²SCAN+rVV10 left them after a search in PBEsol, and corrected for its size", "program": "VASP 6.6.1, with our DFT code for the band gap and the permittivities, and pydefect 0.10.1 for the correction", "known_error": "Seven anion vacancies' levels were 0.5 eV from measured ones on average."}, "notes": ["Charges from +2 to 0 were calculated, in a supercell of 48 atoms whose images lie 9.8 Å apart. There, at one mean-value k-point, away from Γ, VASP relaxed seven defect structures with PBEsol, and then, with r²SCAN+rVV10, the best at each charge that the defect held. A relaxation stops, often at its first step in the second functional, once it is predicted to gain under 4 meV more in the first or 8 meV in the second, and that gain is counted. One that runs out of steps may have up to 50 meV left. The size correction (after Kumagai and Oba) uses a static permittivity of 10.3 to 10.5 by axis. Of two sites it is on the one that is lowest at a charge of +2, by 0.26 eV in PBEsol. Its other charges were started only there, and on another site its levels may differ.", "The remaining notes are on the crystal's structure and ground state.", "The gap in r²SCAN+rVV10 is typically 20 to 30% too narrow, by our tests."], "caution": "Some of these results are doubtful; see the notes after them.", "structure": {"cell": {"a": 4.377, "c": 12.371}, "sites": [["Sr", "1a", 0, 0, 0], ["Sr", "1b", 0, 0, 0.5], ["Sr", "2h", 0.5, 0.5, 0.2549], ["Se", "1c", 0.5, 0.5, 0], ["Se", "2g", 0, 0, 0.2516], ["S", "1d", 0.5, 0.5, 0.5]], "relaxed_in": "r²SCAN+rVV10", "starting_structure": "a calculated one from the Open Quantum Materials Database"}, "values": {"host_band_gap_eV": 3.1, "stable_charges": [2, 1, 0], "further_charges_may_be_stable": true, "transition_levels": [{"charges": "+2/+1", "above_valence_band_eV": 1.47, "below_conduction_band_eV": 1.63}, {"charges": "+1/0", "above_valence_band_eV": 2.61, "below_conduction_band_eV": 0.49}]}, "ground_state": {"method": "r²SCAN+rVV10", "program": "our DFT code", "energy_above_hull_meV_per_atom": 8, "magnetic_order": "none"}, "notes_on_the_results": {"notes": ["VASP then ran HSE06 on three of the defect's structures and on the perfect cell, with the atoms held. Those are the states that were stable in r²SCAN or might become so, and the hybrid hasn't tested any other charge. The valence-band top is the perfect cell's highest level, moved by r²SCAN's step from its k-point to the true top, and the gap of 3.1 eV is HSE06's by our DFT code.", "As the Fermi level rises through the gap, the defect's charge goes from +2 to +1, then 0. (+2/+1) lies 1.47 eV above the valence-band top and 1.63 eV below the conduction-band bottom. (+1/0) lies 2.61 eV above the valence-band top and 0.49 eV below the conduction-band bottom. No negative state was found to be stable in the gap.", "Counting from the valence-band top, the study from r²SCAN+rVV10's energies, in the same gap, has (+2/+1) at 1.32 eV; (+1/0) at 2.60 eV.", "At a charge of +2, its 6 nearest Sr (at first 3.09 to 3.15 Å away) move about 0.2 Å outwards. At a charge of +1, with one unpaired electron and 65% of the atoms' spin on six Sr, its 6 nearest Sr (at first 3.09 to 3.15 Å away) move about 0.05 Å outwards. At a charge of 0, its 6 nearest Sr (at first 3.09 to 3.15 Å away) move by under 0.05 Å on average.", "No run was made at a negative charge, since the search stops where PBEsol shows no level of the defect's own for more electrons, so such a state isn't ruled out.", "HSE06 often makes so wide a gap too narrow, by a few tenths of an eV or, in the widest, by over 2 eV, so levels may lie further from one edge or both than is given, and one just inside the true gap may be missed.", "Another form of this crystal is 4 meV per atom lower, so this one may be unstable to a distortion that this supercell can't hold."]}, "run_times": {"this_property": ["Our DFT code, r²SCAN single point, 2 runs (8 atoms): 12 s (36 k-points) and 19 s (144 k-points) on 4 vCPUs (Intel Xeon).", "Our DFT code, r²SCAN single point with band energies, 3 runs (8 atoms): from 10 s (36 k-points, bands at 8 k-points) to 16 s (36 k-points, bands at 40 k-points) on 4 vCPUs (Intel Xeon), summing to 39 s.", "Our DFT code, HSE06 single point (8 atoms, 36 k-points): 24 s on 16 vCPUs (Intel Xeon).", "Our DFT code, r²SCAN DFPT Γ-point phonons, permittivity and Born charges with their ground state (8 atoms, 72 k-points, further k-points of its own for the field's response): 55 s on 16 vCPUs (Intel Xeon).", "pydefect, finite-size charge corrections, 9 runs: 2 to 3 s each on 4 vCPUs, summing to 19 s.", "Its runs, timed or not, include those on the perfect crystal, and the semilocal search for the defect's structures."]}}